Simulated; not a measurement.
{"compound": "Hf(C5H9N2)4", "formula": "C20H36HfN8", "g_per_mol": 567.1, "ligands_with_charges_guessed_from_their_bond_lengths": {"C5H9N2": "CC(=N)C=C(C)[NH-], bound by 2 N in the start"}, "crystal": "This packing is hypothetical. The start is the measured structure of Zr(C5H9N2)4 (at 183 K, Pier Luigi Franceschini et al., 2003, doi:10.1021/ic034328f; COD 4312380), with its Zr replaced by Hf. A real crystal of the compound, if there is one, may pack or join in another way, which would probably make it less volatile. As it's used here, it's in P2_1/c and is made of molecules, with 8 C20H36HfN8 in a primitive cell.", "method": "Plane-wave PAW DFT in VASP 6.6.1, at 520 eV, without spin–orbit coupling. rev-vdW-DF2 relaxed the crystal, with its cell and in its starting symmetry unless a mode at Γ proved clearly unstable, and the free molecule. r²SCAN-D4, r²SCAN+rVV10 and, in all but the dearest crystals, PBE0-D4 are single points on those structures. The compound is taken to stay this crystal and to evaporate whole: melting, other crystal forms, the loss of a ligand and decomposition weren't calculated, so a value doesn't show that it can be sublimed. Each molecule is in a cube that keeps it over 9 Å from its images, with a dipole correction. The crystal's k-mesh is 2×1×1 for its energies, in a primitive cell of 8.2×20.7×28.2 Å, and repeats over at least 10.5 Å for its relaxation. PBE0's exact exchange is cut off at 7 Å in both phases. No larger or smaller molecule was tried in the vapour. Its vibrations weren't calculated, so it has no vapour pressure, and the crystal's stability is untested.", "known_errors": ["In a check against measurements, rev-vdW-DF2 met our marks for enthalpies and temperatures, but missed our mark for changes between like compounds. They're mostly halides, carbonyls, cyclopentadienyls and β-diketonates, with no amide or alkoxide. Some vibrations, single points and gases' shapes were redone after its first scores.", "On 69 measured crystals the enthalpy's mean error was 13% in rev-vdW-DF2, 13% in r²SCAN-D4, 19% in r²SCAN+rVV10 and 11% in PBE0-D4, with biases of +8%, +3%, +17% and +3%. Part of that is the measurements', as two of one compound differ by 13% on average, in the 39 that have several. In rev-vdW-DF2 the change between 92 like pairs was off by 14 kJ/mol (81% of its mean size), with the right sign in 40 of the 53 changes of 10 kJ/mol or more.", "On 29, the kelvins at which a measured pressure is reached were off by 8%, 12%, 8% and 12%, in that order of methods, and the pressures by a mean 1.0, 1.6, 1.0 and 1.7 powers of ten. For the 16 metal-organics, hypothetical packings included, log10 of the calculated pressure over the measured one averaged +1.2, +1.9, +0.1 and +2.4, and 9 M(acac)3's entropies of sublimation were 12 to 20% too high, which r²SCAN+rVV10's high enthalpies offset.", "Hypothetical packings were off by 24% in 25 enthalpies and 15% in 6 temperatures, in rev-vdW-DF2. The worst temperature, ZrBr4's, was off by -44%.", "A second DFT program, our DFT code, repeated 44 early crystals' static energies on the same structures. It differed by a mean 1.5% in r²SCAN+rVV10, but was always lower in rev-vdW-DF2: by 4 to 7% for compounds with carbon, and by up to 18% for halides.", "In small crystals, 680 eV (six tested) or finer grids (five) moved the static energies by 0.6% at most. Another 3 Å on the least vacuum and the mesh's least repeat (eleven) moved them by up to 0.3%, or 2% in SbI3. A larger cell for the vibrations moved six crystals' entropies by up to 1.6%, and their lowest optical modes by up to 7%, but in 39 whose first cell had forces of over 0.04 eV/Å it moved the entropy by up to 6%, and in 17 of those a low mode by 10 to 58%. ", "For a random 30 early molecules of over 35 atoms, a longer search of the gas's shapes, from another seed, gained at most 0.6 kJ/mol (0.3% of the static energy). "], "spin": {"net_unpaired_electrons": "0", "about": "No other spin of the crystal's own molecule was calculated."}, "sublimation": [{"change": "Hf(C5H9N2)4, crystal → Hf(C5H9N2)4, gas", "static_energy_kJ_per_mol": {"rev-vdW-DF2": 168.4, "r²SCAN-D4": 154.7, "r²SCAN+rVV10": 179.9, "PBE0-D4": 143.3, "range": "36.6 kJ/mol, 23% of their mean size"}, "enthalpy_at_298_K_kJ_per_mol_guessed_as_2RT_less": {"rev-vdW-DF2": 163.4, "r²SCAN-D4": 149.7, "r²SCAN+rVV10": 174.9, "PBE0-D4": 138.3, "range": "36.6 kJ/mol, 23% of their mean size"}}], "parts_of_the_first_static_energy_kJ_per_mol": {"parting_the_rigid_molecules_in_rev-vdW-DF2": 178.7, "their_relaxing_in_the_gas_in_rev-vdW-DF2": -10.3, "the_D4_term_of_r²SCAN-D4": 101.6, "the_D4_term_of_PBE0-D4": 164.8}, "in_rev-vdW-DF2": {"mean_bonds_Å": {"relaxed_crystal": {"Hf–N": 2.279}, "gas": {"Hf–N": 2.277}}, "crystal": {"density_g_per_cm3": 1.657, "short_contacts_between_molecules_Å": {"C···H": 2.68, "N···H": 2.64, "H···H": 2.24, "Hf···C": 4.4}, "space_group": "P2_1/c", "hall_symbol": "-P 2ybc", "cell_Å_and_degrees": [20.699, 8.209, 29.228, 90.0, 113.777, 90.0], "fractional_sites": "Hf 0.4997 0.9150 0.6292; Hf 0.9950 0.5986 0.6264; N 0.5533 0.8045 0.7061; N 0.5166 0.1230 0.6851; N 0.3895 0.0060 0.6140; N 0.4327 0.6905 0.6279; N 0.5612 0.6940 0.6195; N 0.6118 0.0018 0.6476; N 0.4886 0.1512 0.5850; N 0.4457 0.8462 0.5476; N 0.1050 0.6966 0.6708; N 0.0652 0.3811 0.6654; N 0.9798 0.8137 0.6711; N 0.9449 0.4977 0.6760; N 0.0423 0.5261 0.5723; N 0.0041 0.8319 0.5855; N 0.8820 0.6738 0.5808; N 0.9351 0.3664 0.5871; C 0.6040 0.0251 0.7632; C 0.3121 0.7770 0.5837; C 0.6845 0.7648 0.6596; C 0.4072 0.0930 0.5004; C 0.5972 0.8588 0.7503; C 0.5628 0.1494 0.7319; C 0.3251 0.9450 0.5917; C 0.3641 0.6574 0.6047; C 0.6293 0.6539 0.6374; C 0.6747 0.9344 0.6612; C 0.4492 0.1980 0.5382; C 0.4086 0.9223 0.5054; C 0.6405 0.7350 0.7888; C 0.5741 0.3218 0.7517; C 0.2623 0.0586 0.5765; C 0.3396 0.4823 0.5997; C 0.6491 0.4779 0.6347; C 0.7398 0.0403 0.6779; C 0.4508 0.3753 0.5249; C 0.3676 0.8255 0.4588; C 0.1842 0.4709 0.6850; C 0.8941 0.7242 0.7018; C 0.0957 0.7683 0.5576; C 0.8128 0.4287 0.5656; C 0.1697 0.6387 0.6838; C 0.1337 0.3503 0.6798; C 0.9362 0.8450 0.6933; C 0.9006 0.5566 0.6943; C 0.0872 0.5976 0.5568; C 0.0513 0.8783 0.5678; C 0.8202 0.5995 0.5674; C 0.8680 0.3205 0.5713; C 0.2312 0.7555 0.6989; C 0.1604 0.1775 0.6922; C 0.9299 0.0181 0.7087; C 0.8568 0.4362 0.7088; C 0.1287 0.4912 0.5363; C 0.0569 0.0576 0.5579; C 0.7542 0.7012 0.5526; C 0.8495 0.1432 0.5582; H 0.6409 0.0594 0.8006; H 0.2574 0.7365 0.5649; H 0.7385 0.7199 0.6717; H 0.3779 0.1435 0.4632; H 0.5546 0.6797 0.7050; H 0.4897 0.2284 0.6700; H 0.3877 0.1299 0.6173; H 0.4604 0.5879 0.6448; H 0.5302 0.5968 0.6017; H 0.6161 0.1260 0.6506; H 0.5175 0.2473 0.6057; H 0.4414 0.7226 0.5427; H 0.6059 0.6530 0.7988; H 0.6782 0.7928 0.8230; H 0.6704 0.6587 0.7731; H 0.6137 0.3817 0.7409; H 0.5935 0.3264 0.7927; H 0.5249 0.3935 0.7359; H 0.2741 0.1768 0.5637; H 0.2481 0.0815 0.6085; H 0.2157 0.0060 0.5463; H 0.3261 0.4389 0.5611; H 0.2917 0.4692 0.6071; H 0.3811 0.4025 0.6255; H 0.6999 0.4660 0.6312; H 0.6083 0.4145 0.6030; H 0.6541 0.4140 0.6693; H 0.7265 0.1704 0.6771; H 0.7683 0.0212 0.6535; H 0.7765 0.0088 0.7163; H 0.4299 0.4529 0.5467; H 0.4196 0.3972 0.4848; H 0.5055 0.4140 0.5336; H 0.3926 0.8396 0.4322; H 0.3132 0.8720 0.4401; H 0.3652 0.6955 0.4673; H 0.2392 0.4336 0.6974; H 0.8581 0.7622 0.7186; H 0.1345 0.8174 0.5449; H 0.7596 0.3789 0.5529; H 0.1062 0.8208 0.6741; H 0.0388 0.2792 0.6687; H 0.0078 0.9164 0.6706; H 0.9436 0.3728 0.6758; H 0.0398 0.4036 0.5650; H 0.9733 0.9284 0.5869; H 0.8752 0.7973 0.5765; H 0.9661 0.2724 0.5846; H 0.2401 0.7925 0.6655; H 0.2801 0.6986 0.7253; H 0.2206 0.8663 0.7159; H 0.2079 0.1724 0.7275; H 0.1198 0.0973 0.6953; H 0.1754 0.1284 0.6626; H 0.9803 0.0842 0.7194; H 0.9144 0.0238 0.7405; H 0.8895 0.0835 0.6769; H 0.8284 0.3555 0.6767; H 0.8907 0.3580 0.7400; H 0.8177 0.4966 0.7195; H 0.1597 0.4018 0.5651; H 0.0926 0.4236 0.5033; H 0.1649 0.5611 0.5248; H 0.0051 0.1072 0.5327; H 0.0747 0.1272 0.5932; H 0.0941 0.0814 0.5404; H 0.7065 0.6317 0.5300; H 0.7565 0.8096 0.5311; H 0.7478 0.7443 0.5864; H 0.8786 0.0948 0.5368; H 0.7927 0.1259 0.5360; H 0.8647 0.0698 0.5928"}, "gas": {"Hf(C5H9N2)4": {"search": "The learned potential OrbMol-v2 relaxed 16 shaken starts, with any groups turned, and no other isomer tried. DFT relaxed the shape that it has in the crystal's start, and the potential's lowest. They ended within 0.3 kJ/mol.", "ligand_atoms_at_bonding_distance": "Hf has 8 N", "dipole_D": 0.0, "structure_Å": "Hf 0.000 0.000 0.000; N 1.380 -0.144 -1.794; N 1.575 -1.578 0.504; N -1.168 -1.916 0.332; N -1.388 -0.247 -1.799; N -0.168 2.059 -0.978; N 1.766 1.220 0.735; N -0.020 -0.234 2.274; N -1.978 0.839 0.728; C 3.400 -1.177 -1.006; C -3.095 -1.783 -1.095; C 2.022 3.032 -0.820; C -2.327 -0.072 2.922; C 2.660 -0.441 -1.951; C 2.822 -1.808 0.105; C -2.375 -2.332 -0.018; C -2.547 -0.864 -2.002; C 0.702 3.013 -1.292; C 2.487 2.201 0.217; C -0.977 -0.342 3.189; C -2.772 0.571 1.751; C 3.357 0.016 -3.213; C 3.642 -2.834 0.857; C -3.002 -3.463 0.766; C -3.288 -0.599 -3.295; C 0.233 4.159 -2.162; C 3.867 2.455 0.780; C -0.586 -0.726 4.599; C -4.222 0.992 1.667; H 4.443 -1.395 -1.232; H -4.073 -2.206 -1.324; H 2.678 3.831 -1.166; H -3.049 -0.230 3.723; H 1.021 0.346 -2.619; H 1.318 -2.202 1.275; H -0.801 -2.484 1.101; H -1.123 0.311 -2.618; H -1.098 2.277 -1.349; H 2.265 0.778 1.513; H 0.903 -0.386 2.692; H -2.485 1.360 0.006; H 2.798 -0.317 -4.102; H 4.382 -0.370 -3.283; H 3.395 1.118 -3.235; H 3.587 -2.663 1.944; H 4.696 -2.816 0.553; H 3.249 -3.846 0.661; H -3.187 -3.136 1.802; H -2.320 -4.328 0.805; H -3.954 -3.792 0.328; H -3.362 0.482 -3.492; H -4.301 -1.022 -3.278; H -2.745 -1.054 -4.140; H 1.069 4.788 -2.495; H -0.468 4.797 -1.598; H -0.302 3.786 -3.051; H 3.820 2.580 1.874; H 4.333 3.351 0.348; H 4.516 1.588 0.571; H 0.077 -1.606 4.599; H -1.464 -0.950 5.219; H -0.037 0.103 5.077; H -4.298 2.064 1.424; H -4.761 0.811 2.607; H -4.724 0.430 0.862"}}}, "run_times": ["r²SCAN single point on a molecule, to choose its spin, in VASP (65 atoms): 71 s on 16 vCPUs (AMD EPYC).", "rev-vdW-DF2 relaxation of a crystal and its cell in VASP, 5 runs (520 atoms): 3,242 to 15,880 s each on 32 vCPUs (AMD EPYC, Intel Xeon).", "single points on a crystal, up to r²SCAN+rVV10, in VASP (520 atoms): 6,783 s on 32 vCPUs (Intel Xeon).", "single points on a crystal, up to PBE0, in VASP (520 atoms): 20,429 s on 32 vCPUs (AMD EPYC).", "rev-vdW-DF2 single point on a molecule in its crystal's shape, in VASP, 2 runs (65 atoms): 228 to 335 s each on 16 vCPUs (AMD EPYC).", "a search of a molecule's shapes, with the learned potential OrbMol-v2 (65 atoms): 140 s on 8 vCPUs (AMD EPYC).", "rev-vdW-DF2 relaxation of a molecule in VASP, 2 runs (65 atoms): 1,292 to 1,524 s each on 16 vCPUs (AMD EPYC).", "single points on a molecule, up to r²SCAN+rVV10, in VASP (65 atoms): 1,396 s on 16 vCPUs (AMD EPYC).", "single points on a molecule, up to PBE0, in VASP (65 atoms): 1,769 s on 16 vCPUs (Intel Xeon)."]}